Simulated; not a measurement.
{"property": "formation energy and charge levels of a defect in a 2D semiconductor or insulator", "host": "monolayer SnSe (puckered)", "formula": "SnSe", "defect": "Sb on a site of Se", "symbol": "Sb_Se", "series": ["Atoms on a site of Se, in monolayer SnSe, with what is put in changing", "Monolayers with Sb on the site of an anion, with the host changing"], "method": "Plane-wave PAW DFT in our DFT code, on a free-standing monolayer that repeats only in its plane, with no symmetry and no vibrations. r²SCAN+rVV10 made 77 rough relaxations in a cell of 48 sites at one k-point, from different sites, remade bonds, random moves and net spins, and from the lowest neutral shapes among 120 relaxations in a learned potential. The search had no starts from the learned potential PET-MAD. In 3,051 other cases its starts gave a neutral form over 0.1 eV (4% of a typical gap) below the other first starts' in 1.0%, and such a form of another defect in 2.4%. That test covered only neutral states. r²SCAN+rVV10 relaxed the lowest few at each charge in the main cell of 100 sites at Γ, and HSE06, which has no dispersion here, relaxed the lowest few of those, and each charge's shape at the next. r²SCAN+rVV10 also tried HSE06's lowest. rev-vdW-DF2 relaxed only r²SCAN+rVV10's lowest, or failing that HSE06's. Each of these three functionals has its own lattice, which is held. Forces were brought under 0.025 eV/Å. The charges from −2 to +2 were tried. The screened hybrid is a single point on HSE06's structure. It is r²SCAN with a share of exact exchange that follows the sheet's calculated screening, from 7% at short range to 100% at long range. Spin–orbit coupling is only in the values that name it, which are single points with any moment along the normal. Each listed charge's lowest state in the main cell was tested by our DFT code's search for lower electronic states. A charged cell is corrected to a lone defect by our own form of the dielectric-slab correction (after Komsa and others, Phys. Rev. X 4, 031044), with r²SCAN+rVV10's static polarisabilities and the far atoms' potentials.", "lab_check_and_known_error": "This kind missed its lab check for levels, sites and ionisation energies, and passed it for the type of doping. The levels were measured by tunnelling in Mo and W dichalcogenides on substrates, while these sheets are free, and are themselves uncertain by 0.1 to 0.35 eV. With spin–orbit shifts added, HSE06's one-electron levels missed 21 measured depths by 0.30 eV on average (14% of the gap, against a mark of 10%), mostly by being shallower, and ordered 87% of clearly different pairs rightly. Its charge transition levels missed 12 by 0.29 eV (15%), the screened hybrid's by 0.27 (14%), and both ordered only 55% rightly. HSE06 had the measured type of doping in 24 of 26 cases, and the site, shape or spin in 10 of 14, some of them measured on thicker crystals, and two hosts' ionisation energies missed by 3% on average. Before doubtful measurements were set aside those were 25 of 29, 10 of 15 and, for three hosts, 6%. No formation energy was checked against a measurement. In r²SCAN+rVV10, and mostly in Mo and W dichalcogenides, a cell about twice as large moved formation energies and levels by 0.02 eV on average (under 1% of the mean energy or gap), though a shallow carrier's can move by 0.2. In that functional VASP repeated 49 formation energies to 0.02 eV on average (0.7% of their mean size), and 99 levels to under 0.01 eV (0.3% of the gap). In 59 cases from across this kind, a search with three times the starts found an HSE06 state that was over 0.1 eV lower (4% of a typical gap) at 10 of 195 charges, by up to 0.85 eV, though at none in a Mo or W dichalcogenide.", "definitions": "A defect counts as named while its guests stay near their sites and no other atom leaves its own by most of a bond. Other defects of the same atoms, such as swaps, weren't searched in full. Charge transition levels are thermodynamic, between the lowest shapes and spins found at each charge, and include the weakly screened energy of charging a sheet in vacuum. Of the band gaps, only the screened hybrid's and G₀W₀'s have that energy too, so a level just beyond another method's edge (a negative depth) can be inside a free sheet's gap. The screened hybrid's depths can be a few tenths of an eV too large, as its gap is mostly wider than G₀W₀'s and lacks spin–orbit coupling. A substrate or a dielectric would narrow the gap, and make donors and acceptors shallower. A carrier spreads over the cell if its mean weight on the outer half of the atoms is over 60% of that on all. A charge that is only such a carrier isn't counted, and a method that doesn't hold a charge has no value for its levels. A defect that is positive at mid-gap acts as a donor, and one that is negative as an acceptor, while a neutral one may still be a deep trap. There two charges are given where a level lies within 0.1 eV, and a neutral defect's spread carrier counts as given up. The screening length is 2π times the in-plane polarisability. One-electron levels are Kohn–Sham eigenvalues above that method's valence band, aligned by the far atoms with no charge correction. They're among the ten bands on either side of the last filled one, less those that spread over the cell. Without spin or spin–orbit coupling each holds two electrons. HSE06's solid reservoirs have r²SCAN+rVV10's cells, which are scaled to its own minimum unless they hold layers, chains or molecules. In a limit that is rich in one of the host's elements, the monolayer sets the other's, and no further compound is considered. A method in which the monolayer is unstable against its elements has no such limits. Heights count from the bent sheet, and nearest atoms are in Å from the defect's middle, with z along the normal. Moments are Hirshfeld's. A small v is a vacancy.", "notes": ["Sb_Se(+2) is counted, in r²SCAN+rVV10 and the runs that start from it, with another shape. There: One Sb lies 0.66 Å outwards and 0.08 Å sideways from a site of Se, with 5 Sn at 3.04 (×2), 3.08, 3.18 and 3.21 Å. The sheet bends by 0.3 Å across the cell.", "Sb_Se(+2) fits the model of its charge poorly, so its correction is less sure.", "Sb_Se(+1) is counted, in r²SCAN+rVV10 and the runs that start from it, with another shape. There: One Sb lies 0.60 Å outwards and 0.15 Å sideways from a site of Se, with 5 Sn at 2.96, 3.00 (×2), 3.14 and 3.27 Å. The sheet bends by 0.2 Å across the cell.", "At the charge -2, r²SCAN+rVV10 didn't hold a further electron at the defect.", "In the screened hybrid the charge +2 is stable over less than 0.15 eV, which is within the method's error."], "host_values": {"lattice_constants_Å": {"HSE06": [4.196, 4.51], "r²SCAN+rVV10": [4.168, 4.492], "rev-vdW-DF2": [4.267, 4.393]}, "bonds_in_HSE06_Å": {"Sn–Se": [2.69, 2.82]}, "band_gap_eV": {"HSE06": 1.6, "screened hybrid": 2.19, "r²SCAN+rVV10": 1.39, "rev-vdW-DF2": 1.01, "r²SCAN+rVV10 with spin–orbit coupling": 1.3, "G₀W₀ from r²SCAN, on HSE06's structure": 2.22}, "valence_band_from_the_vacuum_eV": {"HSE06": -4.77, "screened hybrid": -5.08, "r²SCAN+rVV10": -4.65, "rev-vdW-DF2": -4.53, "r²SCAN+rVV10 with spin–orbit coupling": -4.64}, "static_screening_length_in_r²SCAN+rVV10_Å": 116.7, "carriers_trapped_by_the_perfect_sheet": {"about": "In the same cells and methods, the sheet with no defect was searched for a pair of holes or of electrons that traps itself, from joined atoms and broken bonds, and in HSE06 for a single carrier, from a few distortions. A positive depth means that they are lower trapped than in the band, and a negative one that the state is metastable. No barrier to trapping was calculated, and none of this was checked against a measurement.", "states": [{"carriers": "two electrons", "structure_in_HSE06": "Of the host's atoms, these have drawn together: Se–Sn from 3.37 to 2.87 Å, Se–Sn from 3.37 to 2.95 Å and Sn–Sn from 4.20 to 3.13 Å. Of the host's atoms, these have drawn apart: Se–Sn from 2.82 to 3.43 Å (×2). The sheet bends by 0.4 Å across the cell.", "transition": "(0/-2)", "below_the_conduction_band_eV": {"HSE06": -0.22, "screened hybrid": 0.1, "r²SCAN+rVV10": -0.31}}]}, "formation_energy_eV_per_formula_unit": {"HSE06": -0.79, "r²SCAN+rVV10": -0.65, "rev-vdW-DF2": -0.69}}, "formation_energy_when_neutral_eV": {"caution": "Some of these results are doubtful; see the notes after them.", "from solid Sb (R-3m) and solid Se (P3_121)": {"HSE06": 1.83, "r²SCAN+rVV10": 1.8, "rev-vdW-DF2": 1.59}, "on the two limits": "They are lower bounds, since a guest's own compounds with the host's elements may form first, which can raise them by several eV.", "Sn-rich, with Sb from solid Sb (R-3m)": {"HSE06": 1.04, "r²SCAN+rVV10": 1.15, "rev-vdW-DF2": 0.91}, "Se-rich, with Sb from solid Sb (R-3m)": {"HSE06": 1.83, "r²SCAN+rVV10": 1.8, "rev-vdW-DF2": 1.59}, "notes_on_the_results": {"caution": ["In rev-vdW-DF2 a carrier spreads over the cell, unlike in HSE06."]}}, "charge_with_the_Fermi_level_at_mid_gap": {"HSE06": "-1", "screened hybrid": "-1", "r²SCAN+rVV10": "-1", "rev-vdW-DF2": "-1"}, "charges_stable_within_the_gap": {"HSE06": [1, 0, -1], "screened hybrid": [2, 1, 0, -1]}, "charge_transition_levels": [{"transition": "(+2/+1)", "from_the_vacuum_eV": {"HSE06": -4.99, "screened hybrid": -5.02, "r²SCAN+rVV10": -4.97, "r²SCAN+rVV10 with spin–orbit coupling": -4.97}, "above_the_valence_band_eV": {"HSE06": -0.21, "screened hybrid": 0.06, "r²SCAN+rVV10": -0.31, "r²SCAN+rVV10 with spin–orbit coupling": -0.33}, "below_the_conduction_band_eV": {"HSE06": 1.81, "screened hybrid": 2.13, "r²SCAN+rVV10": 1.7, "r²SCAN+rVV10 with spin–orbit coupling": 1.63}, "notes_on_the_results": {"caution": ["At the charge +2, r²SCAN+rVV10 has another shape or spin than HSE06, and rev-vdW-DF2 starts from that. At the charge +1, r²SCAN+rVV10 has another shape or spin than HSE06, and rev-vdW-DF2 starts from that."]}}, {"transition": "(+1/0)", "caution": "Some of these results are doubtful; see the notes after them.", "from_the_vacuum_eV": {"HSE06": -4.46, "screened hybrid": -4.54, "r²SCAN+rVV10": -4.51, "r²SCAN+rVV10 with spin–orbit coupling": -4.51}, "above_the_valence_band_eV": {"HSE06": 0.32, "screened hybrid": 0.54, "r²SCAN+rVV10": 0.14, "r²SCAN+rVV10 with spin–orbit coupling": 0.13}, "below_the_conduction_band_eV": {"HSE06": 1.28, "screened hybrid": 1.65, "r²SCAN+rVV10": 1.25, "r²SCAN+rVV10 with spin–orbit coupling": 1.17}, "notes_on_the_results": {"caution": ["The defect overlaps its images, so this value depends on the cell's size. In r²SCAN+rVV10 it moves by -0.16 eV from Γ to the zone's boundary. At the charge +1, r²SCAN+rVV10 has another shape or spin than HSE06, and rev-vdW-DF2 starts from that."]}}, {"transition": "(0/-1)", "caution": "Some of these results are doubtful; see the notes after them.", "from_the_vacuum_eV": {"HSE06": -4.25, "screened hybrid": -4.31, "r²SCAN+rVV10": -4.2, "rev-vdW-DF2": -4.19, "r²SCAN+rVV10 with spin–orbit coupling": -4.2}, "above_the_valence_band_eV": {"HSE06": 0.52, "screened hybrid": 0.77, "r²SCAN+rVV10": 0.45, "rev-vdW-DF2": 0.35, "r²SCAN+rVV10 with spin–orbit coupling": 0.44}, "below_the_conduction_band_eV": {"HSE06": 1.08, "screened hybrid": 1.42, "r²SCAN+rVV10": 0.94, "rev-vdW-DF2": 0.66, "r²SCAN+rVV10 with spin–orbit coupling": 0.86}, "notes_on_the_results": {"caution": ["In rev-vdW-DF2 a carrier spreads over the cell, unlike in HSE06."]}}], "agreement_of_the_methods": "HSE06, r²SCAN+rVV10 and rev-vdW-DF2 agree on the sign of the formation energy from the elements, and span 0.24 eV, or 13% of the largest. HSE06, screened hybrid, r²SCAN+rVV10 and rev-vdW-DF2 agree on its charge at mid-gap. From the vacuum, the 3 functionals' (+2/+1) levels span 0.05 eV, or 3% of HSE06's gap. From the vacuum, the 3 functionals' (+1/0) levels span 0.08 eV, or 5% of HSE06's gap. From the vacuum, the 4 functionals' (0/-1) levels span 0.12 eV, or 7% of HSE06's gap.", "states": [{"charge": 2, "method": "HSE06", "net_spin_μB": 1, "structure": "One Sb lies 0.63 Å outwards and 0.16 Å sideways from a site of Se, with 3 Sn at 2.87, 3.03 and 3.08 Å. Of the host's atoms, these have drawn together: Se–Sn from 3.37 to 2.63 Å and Se–Sn from 3.37 to 2.87 Å. Of the host's atoms, these have drawn apart: Se–Sn from 2.82 to 3.90 Å. The sheet bends by 0.3 Å across the cell.", "largest_moments_μB": ["Sb 0.24", "Sn 0.19", "Sn 0.07", "Se 0.06", "Se 0.06"], "Bader_charges_e": ["Sb -0.23"], "one_electron_levels_in_the_gap_eV": {"HSE06": ["1.13: up, empty, 45% on Sn, 39% on Se, 16% on Sb", "0.53: down, empty, 45% on Sn, 36% on Se, 19% on Sb", "1.17: down, empty, 45% on Sn, 39% on Se, 16% on Sb"], "r²SCAN+rVV10 with spin–orbit coupling": ["0.30: empty", "0.40: empty", "0.51: empty"]}, "charge_correction_eV": 1.68, "nearest_atoms": ["Sb 0.00 0.00 1.62", "Sn -0.12 -0.49 -1.42", "Sn 2.12 1.70 0.70", "Sn -2.30 1.87 1.02", "Sn 1.97 -2.70 1.17", "Sn -2.17 -2.73 1.26", "Se -2.19 -2.36 -1.39", "Se 2.01 -2.37 -1.48", "Se 4.10 -0.04 0.97", "Se -4.25 -0.03 1.09"], "next_states_found": [{"higher_by_eV": {"HSE06": 0.07}, "net_spin_μB": 1, "structure": "One Sb lies 0.64 Å outwards and 0.42 Å sideways from a site of Se, with 4 Sn at 2.90, 3.08, 3.10 and 3.26 Å. From it, that site's other neighbours are 1 Sn at 3.47 Å. Of the host's atoms, these have drawn together: Se–Sn from 3.37 to 2.94 Å. The sheet bends by 0.3 Å across the cell."}]}, {"charge": 1, "method": "HSE06", "net_spin_μB": 0, "structure": "One Sb lies 0.57 Å outwards and 0.10 Å sideways from a site of Se, with 3 Sn at 2.85 and 3.01 (×2) Å. Of the host's atoms, these have drawn together: Se–Sn from 3.37 to 2.65 Å and Se–Sn from 3.37 to 2.87 Å. Of the host's atoms, these have drawn apart: Se–Sn from 2.82 to 3.96 Å. The sheet bends by 0.2 Å across the cell.", "Bader_charges_e": ["Sb -0.40"], "one_electron_levels_in_the_gap_eV": {"HSE06": ["1.18: empty, 47% on Sn, 38% on Se, 15% on Sb"], "r²SCAN+rVV10 with spin–orbit coupling": ["0.03 (×2): filled", "0.41 (×2): empty"]}, "charge_correction_eV": 0.41, "nearest_atoms": ["Sb 0.00 0.00 1.70", "Sn -0.11 -0.43 -1.28", "Sn 2.09 1.71 0.81", "Sn -2.28 1.93 1.42", "Sn -2.16 -2.66 1.34", "Sn 2.01 -2.66 1.35", "Se -2.18 -2.31 -1.30", "Se -2.24 2.22 -1.30", "Se 2.03 -2.33 -1.33"], "next_states_found": [{"higher_by_eV": {"HSE06": 0.05}, "net_spin_μB": 0, "structure": "One Sb lies 0.58 Å outwards and 0.41 Å sideways from a site of Se, with 5 Sn at 2.90, 2.99, 3.03 and 3.32 (×2) Å. The sheet bends by 0.2 Å across the cell."}, {"higher_by_eV": {"HSE06": 0.09}, "net_spin_μB": 0, "structure": "One Sb lies 0.25 Å inwards and 0.24 Å sideways from a site of Se, with 1 Se at 2.70 Å and 3 Sn at 2.94, 2.99 and 3.03 Å. Of the host's atoms, these have drawn together: Se–Sn from 3.37 to 2.87 Å. Of the host's atoms, these have drawn apart: Se–Sn from 2.82 to 3.75 Å. The sheet bends by 0.3 Å across the cell."}]}, {"charge": 0, "method": "HSE06", "net_spin_μB": 1, "structure": "One Sb lies 0.57 Å outwards and 0.14 Å sideways from a site of Se, with 5 Sn at 2.97 (×3), 3.21 and 3.27 Å.", "largest_moments_μB": ["Sb 0.19", "Sn 0.14", "Sn 0.08", "Se 0.06"], "Bader_charges_e": ["Sb -0.55"], "one_electron_levels_in_the_gap_eV": {"HSE06": ["0.05: down, filled, 46% on Sn, 35% on Se, 18% on Sb", "0.56: down, empty, 44% on Sn, 39% on Se, 16% on Sb"], "r²SCAN+rVV10 with spin–orbit coupling": ["0.03: filled", "0.39: empty"]}, "nearest_atoms": ["Sb 0.00 0.00 1.80", "Sn -0.03 -0.19 -1.16", "Sn -2.17 1.97 1.33", "Sn 2.15 2.02 1.45", "Sn 2.01 -2.45 1.26", "Sn -2.11 -2.46 1.35", "Se 2.08 2.38 -1.24", "Se -2.12 2.36 -1.33", "Se -2.14 -2.12 -1.31", "Se 2.08 -2.11 -1.38"], "next_states_found": [{"higher_by_eV": {"HSE06": 0.06}, "net_spin_μB": 1, "structure": "One Sb lies 0.06 Å sideways from a site of Se, with 5 Sn at 2.89, 2.96 (×2) and 3.24 (×2) Å. The sheet bends by 0.2 Å across the cell."}]}, {"charge": -1, "method": "HSE06", "net_spin_μB": 0, "structure": "One Sb lies 0.52 Å outwards and 0.17 Å sideways from a site of Se, with 5 Sn at 2.91, 2.95 (×2) and 3.20 (×2) Å. The sheet bends by 0.1 Å across the cell.", "Bader_charges_e": ["Sb -0.71"], "one_electron_levels_in_the_gap_eV": {"HSE06": [], "r²SCAN+rVV10 with spin–orbit coupling": []}, "charge_correction_eV": 0.45, "nearest_atoms": ["Sb 0.00 0.00 1.89", "Sn 0.00 -0.20 -1.02", "Sn -2.15 2.00 1.61", "Sn 2.16 2.00 1.61", "Sn 2.05 -2.43 1.47", "Sn -2.05 -2.43 1.47", "Se -2.10 2.38 -1.09", "Se 2.11 2.38 -1.09", "Se 2.12 -2.11 -1.20", "Se -2.13 -2.11 -1.20"]}], "lowest_neutral_shapes_of_the_search": [{"method": "r²SCAN+rVV10, roughly, in the small cell", "above_the_lowest_eV": 0.0, "net_spin_μB": 1, "structure": "One Sb lies 0.62 Å outwards and 0.16 Å sideways from a site of Se, with 5 Sn at 2.97, 2.99 (×2), 3.15 and 3.25 Å."}, {"method": "r²SCAN+rVV10, roughly, in the small cell", "above_the_lowest_eV": 0.04, "net_spin_μB": 1, "structure": "One Sb lies on a site of Se, with 5 Sn at 2.89, 2.95, 2.97, 3.21 and 3.24 Å."}], "run_times": ["r²SCAN+rVV10 single point in our DFT code (48 atoms): 23 s on 4 vCPUs (AMD EPYC).", "r²SCAN+rVV10 rough relaxations of the search, up to eight in turn, in our DFT code, 20 runs (48 atoms): 109 to 1,808 s each on 4 vCPUs (AMD EPYC 9755).", "relaxations with a learned potential, and not DFT (48 atoms): 5 s on one shared H100.", "r²SCAN+rVV10 single point in our DFT code, 6 runs (100 atoms): 43 to 220 s each on 16 vCPUs (AMD EPYC, AMD EPYC 9755).", "r²SCAN+rVV10 relaxation in our DFT code, 15 runs (100 atoms): 194 to 531 s each on 16 vCPUs (AMD EPYC 9755, Intel Xeon 6975P-C).", "HSE06 single point in our DFT code (100 atoms): 12 s on one H200.", "HSE06 relaxation in our DFT code, 14 runs (100 atoms): 13 to 35 s each on one H100.", "HSE06 search for a lower electronic state in our DFT code, 7 runs (100 atoms): 34 to 44 s each on one H100.", "r²SCAN+rVV10 search for a lower electronic state in our DFT code, 6 runs (100 atoms): 286 to 573 s each on 16 vCPUs (AMD EPYC 9755, Intel Xeon 6975P-C).", "screened hybrid single point in our DFT code (100 atoms): 36 s on one H200.", "screened hybrid single point with a search for a lower electronic state in our DFT code, 4 runs (100 atoms): 46 to 112 s each on one H100.", "rev-vdW-DF2 single point in our DFT code (100 atoms): 33 s on 16 vCPUs (AMD EPYC).", "rev-vdW-DF2 relaxation with a search for a lower electronic state in our DFT code, 4 runs (100 atoms): 140 to 409 s each on 16 vCPUs (AMD EPYC 9755).", "r²SCAN+rVV10 spin–orbit single point in our DFT code (100 atoms): 15 s on one H200.", "r²SCAN+rVV10 spin–orbit single point with a search for a lower electronic state in our DFT code, 4 runs (100 atoms): 13 to 40 s each on one H100."]}